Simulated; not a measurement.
{"material": "amorphous Hf₆₈Al₃₂ oxynitride with 15% N", "family": "amorphous high-κ oxides", "design": {"base": "Hf", "second": "Al", "second_percent": 32, "third": null, "third_percent": 0, "fourth": null, "fourth_percent": 0, "nitrogen": 15}, "nominal_atomic_percent": {"Al": 11.8, "Hf": 25.08, "N": 9.47, "O": 53.65}, "method": "One cell of this glass, which learned potentials quenched from the melt and DFT then relaxed. One cell's values scatter about the glass's. Springs kept the hot anions from pairing. So fast a quench leaves more disorder than a real glass has, and the composition may really crystallise or unmix. VASP then calculated the cells in r²SCAN+rVV10 at one k-point, without spin. A cell counts as relaxed if no force is over 0.15 eV/Å. A learned potential proposes how the ions follow a strain or a field, and directions in which it slides are pinned. That can leave one cell's modulus a fifth too high. The moduli are Voigt's averages, an upper bound. Neighbours are counted within 1.32 times the cation's usual distance to its three nearest anions, and their means are over the cations. The mean bond length averages each kind of bond's median. The formation energy is from the elements' crystals and molecules, whose runs had their own cutoff and k-meshes, with no correction. The electrons' responses are plain r²SCAN's. The spectrum is of independent electrons on a finer mesh, with the empty bands raised by HSE06's shift. Tauc's line is fitted where α is 30,000 to 200,000 per cm, and no gap is given where it ends well below the cells' lowest transitions. The index is at 633 nm, from ε∞ in a finite field, with that spectrum's dispersion.", "check_against_measurements": {"summary": "Against measurements on dense films and bulk glasses of oxides and oxynitrides, this method's mean error, and its root-mean-square error in a change, were: density 1% low and 5% (45 cases); Young's modulus 18% low and 21% (29 cases); index 1% high and 3% (34 cases); dielectric constant κ 3% low and 37% (76 cases); Tauc gap 13% low and 23% (31 cases, and 1 with no value). Over amorphous materials of all sorts, they were 1% high and 2% for 50 bond lengths, and 1% high and 13% for 53 coordination numbers. No formation energy or thermal conductivity was compared.", "properties": {"density": {"bar": "met", "least_change_taken_as_resolved": "12%"}, "Young's modulus": {"bar": "missed, with an error in a change of 21% (23% among films), against a bar of 11% and 64% for predicting no change", "least_change_taken_as_resolved": "26%"}, "refractive index": {"bar": "missed, with an error in a change of 4.1% among films, against a bar of 3.5% and 19% for predicting no change", "least_change_taken_as_resolved": "7%"}, "dielectric constant κ": {"bar": "missed, with an error in a change of 37% (45% among films), against a bar of 15% and 90% for predicting no change", "least_change_taken_as_resolved": "57%"}, "Tauc gap": {"bar": "missed, with an error in a change of 23%, against a bar of 9% and 39% for predicting no change", "least_change_taken_as_resolved": "26%"}, "mean bond length": {"bar": "missed, with an error in a change of 2.7% among films, against a bar of 2% and 22% for predicting no change", "least_change_taken_as_resolved": "4%"}, "mean coordination number": {"bar": "missed, with an error in a change of 13% (15% among films), against a bar of 10% and 69% for predicting no change", "least_change_taken_as_resolved": "17%"}}}, "atoms_in_the_cell": {"Al": 12, "Hf": 26, "N": 10, "O": 55}, "density_g_per_cm3": 8.123, "youngs_modulus_gpa": 175.712, "mean_coordination": 5.711, "mean_bond_length_angstrom": 2.049, "formation_energy_ev_per_atom": -3.245, "bulk_modulus_gpa": 147.075, "shear_modulus_gpa": 67.536, "failures": [], "structure_from_the_learned_potential": {"cubic_cell_side_angstrom": 10.708, "positions_angstrom": {"Al": [[6.187, 6.916, 0.958], [9.208, 1.464, 4.79], [5.89, 8.191, 9.102], [3.452, 1.379, 5.124], [0.516, 0.618, 10.36], [0.669, 0.335, 3.454], [8.508, 9.65, 9.985], [10.645, 3.155, 1.998], [6.186, 1.664, 3.195], [5.612, 9.766, 4.81], [5.523, 6.569, 6.581], [1.348, 2.879, 4.348]], "Hf": [[7.499, 7.176, 3.752], [9.444, 6.304, 0.635], [6.916, 3.908, 1.211], [7.723, 9.401, 6.919], [0.24, 9.006, 1.397], [2.521, 5.3, 6.035], [4.989, 3.631, 8.313], [10.52, 7.503, 7.848], [0.65, 5.779, 3.238], [4.78, 0.262, 8.26], [8.335, 0.877, 1.502], [2.978, 8.42, 10.286], [3.376, 4.848, 1.517], [3.072, 8.93, 6.705], [2.12, 2.311, 7.612], [10.604, 0.071, 7.09], [5.444, 9.824, 1.385], [7.573, 2.214, 7.102], [4.453, 2.188, 0.304], [9.848, 3.301, 9.963], [0.049, 8.494, 4.883], [7.84, 5.556, 8.607], [1.898, 5.296, 9.332], [5.503, 4.066, 4.671], [10.115, 4.116, 6.748], [2.927, 8.189, 3.368]], "N": [[3.999, 8.972, 4.884], [3.121, 4.327, 7.804], [6.366, 1.792, 1.32], [1.193, 9.239, 3.286], [4.123, 8.974, 8.539], [3.255, 0.512, 6.767], [1.427, 9.798, 0.04], [1.021, 9.02, 6.711], [8.643, 3.467, 8.256], [8.619, 0.563, 6.583]], "O": [[5.925, 10.472, 6.467], [1.491, 7.003, 4.834], [5.93, 3.334, 6.471], [0.419, 2.01, 6.304], [3.536, 8.961, 1.675], [2.68, 2.987, 5.632], [7.721, 6.192, 1.82], [6.732, 3.578, 3.224], [9.523, 9.395, 8.439], [8.741, 3.06, 5.547], [0.609, 3.532, 8.457], [5.168, 8.207, 0.065], [4.964, 2.037, 4.463], [1.534, 3.875, 2.705], [6.504, 7.733, 7.417], [9.364, 0.545, 10.325], [3.7, 1.964, 8.961], [10.157, 0.057, 2.111], [9.398, 6.703, 9.292], [5.351, 5.412, 1.462], [9.264, 8.246, 6.248], [10.334, 10.633, 4.866], [1.49, 7.424, 9.105], [0.42, 6.993, 1.546], [0.536, 2.217, 0.492], [6.174, 8.02, 2.44], [4.53, 0.18, 10.598], [2.884, 3.845, 10.566], [4.09, 3.031, 2.03], [2.139, 1.231, 3.926], [3.848, 5.032, 4.544], [6.987, 9.642, 8.928], [9.019, 5.782, 6.965], [5.649, 3.678, 10.238], [7.369, 9.986, 0.759], [5.583, 10.636, 3.255], [3.77, 6.851, 6.622], [6.37, 6.028, 5.055], [0.178, 4.938, 10.483], [8.28, 4.674, 10.475], [8.916, 2.799, 1.182], [6.151, 1.774, 8.462], [2.579, 6.306, 2.667], [0.67, 4.477, 5.028], [6.874, 6.844, 9.955], [7.928, 1.141, 3.555], [7.128, 8.822, 4.866], [3.078, 6.367, 10.672], [9.568, 7.152, 3.791], [0.879, 0.928, 8.651], [0.878, 5.769, 7.313], [9.267, 8.411, 0.425], [5.901, 5.389, 7.885], [10.537, 2.142, 3.549], [9.924, 4.798, 2.241]]}}, "structure_relaxed_by_dft": {"cubic_cell_side_angstrom": 10.695, "positions_angstrom": {"Al": [[6.188, 6.915, 0.969], [9.198, 1.459, 4.785], [5.896, 8.175, 9.098], [3.448, 1.37, 5.128], [0.512, 0.623, 10.346], [0.671, 0.338, 3.434], [8.492, 9.646, 9.97], [10.626, 3.153, 1.998], [6.181, 1.662, 3.195], [5.618, 9.743, 4.806], [5.525, 6.549, 6.585], [1.317, 2.854, 4.391]], "Hf": [[7.477, 7.143, 3.757], [9.415, 6.299, 0.63], [6.898, 3.902, 1.205], [7.72, 9.394, 6.911], [0.236, 8.992, 1.394], [2.517, 5.294, 6.03], [4.986, 3.624, 8.314], [10.525, 7.508, 7.841], [0.649, 5.762, 3.23], [4.785, 0.256, 8.271], [8.315, 0.879, 1.498], [2.992, 8.404, 10.277], [3.37, 4.848, 1.522], [3.077, 8.91, 6.704], [2.13, 2.309, 7.617], [10.598, 0.073, 7.066], [5.439, 9.816, 1.388], [7.555, 2.227, 7.064], [4.421, 2.177, 0.32], [9.826, 3.292, 9.943], [0.046, 8.496, 4.859], [7.832, 5.573, 8.582], [1.887, 5.282, 9.324], [5.46, 4.051, 4.638], [10.087, 4.127, 6.731], [2.928, 8.166, 3.371]], "N": [[4.003, 8.948, 4.887], [3.108, 4.312, 7.798], [6.348, 1.777, 1.316], [1.212, 9.24, 3.27], [4.146, 8.937, 8.53], [3.256, 0.503, 6.781], [1.433, 9.789, 0.037], [1.023, 9.011, 6.695], [8.617, 3.487, 8.224], [8.62, 0.575, 6.561]], "O": [[5.924, 10.448, 6.458], [1.482, 7.005, 4.809], [5.903, 3.37, 6.459], [0.436, 2.02, 6.246], [3.538, 8.94, 1.675], [2.692, 2.988, 5.636], [7.705, 6.171, 1.831], [6.723, 3.568, 3.218], [9.505, 9.394, 8.428], [8.732, 3.07, 5.521], [0.598, 3.529, 8.429], [5.168, 8.19, 0.071], [4.972, 2.012, 4.479], [1.525, 3.865, 2.709], [6.536, 7.696, 7.424], [9.345, 0.558, 10.305], [3.703, 1.965, 8.954], [10.128, 0.043, 2.112], [9.406, 6.684, 9.272], [5.341, 5.416, 1.457], [9.272, 8.256, 6.246], [10.325, 10.614, 4.848], [1.52, 7.421, 9.082], [0.407, 6.986, 1.542], [0.527, 2.215, 0.496], [6.171, 8.013, 2.446], [4.515, 0.166, 10.574], [2.875, 3.821, 10.561], [4.122, 3.049, 2.061], [2.134, 1.227, 3.933], [3.815, 5.044, 4.509], [6.973, 9.642, 8.914], [8.998, 5.792, 6.929], [5.64, 3.653, 10.24], [7.36, 9.969, 0.75], [5.589, 10.613, 3.252], [3.771, 6.829, 6.619], [6.344, 5.996, 5.054], [0.174, 4.93, 10.47], [8.265, 4.666, 10.451], [8.893, 2.798, 1.177], [6.154, 1.773, 8.444], [2.556, 6.304, 2.639], [0.672, 4.478, 5.027], [6.904, 6.854, 9.967], [7.918, 1.137, 3.554], [7.129, 8.795, 4.866], [3.08, 6.346, 10.663], [9.538, 7.154, 3.783], [0.852, 0.948, 8.638], [0.881, 5.768, 7.311], [9.25, 8.404, 0.409], [5.869, 5.395, 7.921], [10.516, 2.133, 3.543], [9.902, 4.795, 2.229]]}}, "run_times": ["melt and quench on the learned potential PET-MAD-S 1.6 (with VASP's single points, to correct its pressure), 6 runs (98 to 103 atoms): 7,847 to 13,121 s each on 4 vCPUs (AMD EPYC).", "r²SCAN+rVV10 relaxation in VASP, 6 runs (98 to 103 atoms): 243 to 602 s each on 16 vCPUs (AMD EPYC, Intel Xeon).", "r²SCAN response to a field in VASP, 4 runs (98 to 103 atoms): 795 to 2,200 s each on 16 vCPUs (AMD EPYC, Intel Xeon).", "r²SCAN+rVV10 force constants in VASP, 4 runs (98 to 103 atoms): 491 to 760 s each on 16 vCPUs (AMD EPYC, Intel Xeon).", "r²SCAN+rVV10 elastic constants in VASP, 6 runs (98 to 103 atoms): 1,029 to 1,811 s each on 16 vCPUs (AMD EPYC).", "HSE06 levels in VASP, 4 runs (98 to 103 atoms): 199 to 276 s each on 16 vCPUs (AMD EPYC).", "r²SCAN optical spectrum in VASP, 4 runs (98 to 103 atoms): 544 to 1,051 s each on 16 vCPUs (AMD EPYC, Intel Xeon)."]}